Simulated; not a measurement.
{"formula": "MgMnP", "space_group": "P4/nmm", "property": "Bader charges", "method": {"name": "r²SCAN, with Bader's analysis of the density", "program": "our DFT code", "known_error": "In our tests on over 100 crystals, our DFT code's and VASP's mean charges of an element differed by 0.01 e in the median, and by about 0.3 e at most, in perchlorates, where our DFT code's match a calculation with all the electrons."}, "notes": ["A Bader charge is not an oxidation state: in a salt it's usually smaller, and in an alloy it also counts how the atoms share the space.", "Our own script averages the atoms' charges, and gives any maximum of the density on a bond between two like atoms of a non-metal or metalloid to those atoms.", "Electrons between the atoms, as in an electride, count as an atom's unless the density has a maximum there.", "The remaining notes are on the crystal's structure and ground state.", "A non-collinear magnetic order, of which none was calculated, may be lower.", "r²SCAN can give a metal moments that are too large, or that the real one lacks, and can choose the wrong order.", "r²SCAN's large moments on Mn made several metals' volumes over 5% too large in our tests."], "caution": "The crystal's structure or ground state is in some doubt; see the notes after the results.", "structure": {"origin_choice": 2, "cell": {"a": 3.839, "c": 6.283}, "sites": [["Mg", "2c", 0.25, 0.25, 0.3401], ["Mn", "2a", 0.75, 0.25, 0], ["P", "2c", 0.25, 0.25, 0.754]], "relaxed_in": "r²SCAN", "starting_structure": "a calculated one from the Alexandria database"}, "values": {"mean_charges_e": {"Mg": 1.62, "Mn": 0.35, "P": -1.97}, "mean_basin_volumes_Å3": {"Mg": 6.0, "Mn": 12.8, "P": 27.5}}, "ground_state": {"method": "r²SCAN", "program": "our DFT code", "energy_above_hull_meV_per_atom": 67, "magnetic_order": "antiferromagnetic"}, "notes_on_the_results": {"notes": ["The remaining notes are on the crystal's structure and ground state.", "In its magnetic order, a distortion strains the crystal by up to 1.8% and shifts atoms by up to 0.05 Å, which is averaged out in the structure that is given."]}, "run_times": {"this_property": ["Our DFT code, r²SCAN single point with Bader charges (12 atoms, 480 k-points, spin-polarised): 17 s on 16 vCPUs (AMD EPYC)."]}}